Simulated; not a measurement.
{"formula": "RbOsCl2F6", "space_group": "Pmmn", "property": "orbital make-up of the electronic states", "method": {"name": "r²SCAN+rVV10, with Löwdin's projections of the states", "program": "our DFT code", "known_error": "In our tests on 61 crystals, our DFT code and VASP agreed within 0.05 eV on a centre and 1 point on a share nine times in ten, but another choice of orbitals often changes a share by 10 to 60% of itself, and typically moves a centre by 0.1 eV, or by 0.3 for an early metal's d and 0.7 for a metal's p."}, "notes": ["Our DFT code projects the states on free atoms' orbitals, made orthogonal by Löwdin's method, and our own script averages over energy, so counts and shares are approximate.", "A shell's centre is the mean energy of the middle 80% of its filled states, over all its element's atoms, and its marks are the means around their 10% and 90% points. Its count includes its share of the bonds, so a formally empty shell has one too.", "What a shell has below the lowest energy that is counted, as in the 2s bands of N, O and F, is left out, so its count can be short.", "Energies are from the valence-band top, and states are counted down to −12 eV, or −17 for Rb 4p. A shell may have gaps between its marks, so its centre is a mean and needn't be a level. Weight in a distant band can pull a mark far out, and the centre too.", "The shares of the highest filled and the lowest empty state are means over any states that are degenerate with them. Those within 0.3 eV can differ, since a flatter band nearby can outweigh that state.", "The rest of the states lies in shells that aren't named, such as most elements' outer s, or in no orbital, as between the atoms. Most metals' empty p shells aren't projected on, so their neighbours' counts and shares take in part of that weight.", "These states are calculated without spin–orbit coupling, which would split Os 5d and Rb 4p.", "The remaining notes are on the crystal's structure and ground state.", "Without a U, the gap in r²SCAN+rVV10 of a compound with moments on an open d shell can be several times too narrow.", "With spin–orbit coupling a gap in r²SCAN+rVV10 is usually too narrow, so it needn't be nearer the real one than the gap without.", "The magnetic orders were compared without spin–orbit coupling, which is strong on Os, and can change which is lowest.", "r²SCAN+rVV10 can choose the wrong magnetic order, or give one to a crystal that really has none."], "caution": "The crystal's structure or ground state is in some doubt; see the notes after the results.", "values": {"filled_shells": {"Rb 4p": {"electrons_per_atom": 6.0, "centre_eV": -9.04, "lower_mark_eV": -9.1, "upper_mark_eV": -8.4}, "Os 5d": {"electrons_per_atom": 5.0, "centre_eV": -4.34, "lower_mark_eV": -6.8, "upper_mark_eV": -0.1}, "Cl 3p": {"electrons_per_atom": 4.8, "centre_eV": -3.17, "lower_mark_eV": -6.0, "upper_mark_eV": -1.2}, "F 2p": {"electrons_per_atom": 5.5, "centre_eV": -3.96, "lower_mark_eV": -6.4, "upper_mark_eV": -2.4}}, "shares_within_0.3_eV_of_the_valence_band_top_percent": {"Os 5d": 53, "F 2p": 45, "Cl 3p": 1, "the rest": 2}, "shares_within_0.3_eV_of_the_conduction_band_bottom_percent": {"Os 5d": 42, "Cl 3p": 36, "F 2p": 17, "the rest": 5}, "shares_of_the_highest_filled_state_percent": {"Os 5d": 50, "F 2p": 44, "Cl 3p": 4, "the rest": 1}, "shares_of_the_lowest_empty_state_percent": {"Cl 3p": 55, "Os 5d": 27, "F 2p": 9, "the rest": 9}}, "structure": {"origin_choice": 2, "cell": {"a": 6.268, "b": 7.409, "c": 8.414}, "sites": [["Rb", "2a", 0.25, 0.25, 0.0869], ["Os", "2b", 0.25, 0.75, 0.3239], ["Cl", "4e", 0.25, 0.615, 0.7924], ["F", "4e", 0.25, 0.4956, 0.3199], ["F", "4f", 0.5348, 0.25, 0.5238], ["F", "4f", 0.5362, 0.25, 0.8398]], "relaxed_in": "r²SCAN+rVV10", "starting_structure": "a calculated one from the Alexandria database"}, "ground_state": {"method": "r²SCAN+rVV10", "program": "our DFT code", "energy_above_hull_meV_per_atom": 84, "magnetic_order": "antiferromagnetic"}, "notes_on_the_results": {"notes": ["The highest energy at which Rb 4p holds most of the states is −8.98 eV, and the next band begins 2.00 eV above that.", "The remaining notes are on the crystal's structure and ground state.", "The crystal's relaxation moved far from the starting structure."]}, "run_times": {"this_property": ["Our DFT code, r²SCAN+rVV10 single point with density of states (20 atoms, 48 k-points, 504-point k-mesh for the density of states, spin-polarised): 2.5 min on 16 vCPUs (Intel Xeon)."]}}